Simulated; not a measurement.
{"formula": "Na5Y4Si4O16F", "space_group": "I-4", "property": "refractive index and optical absorption", "method": {"name": "r²SCAN by independent particles, moved to HSE06's gap, without excitons, local fields, phonons or spin–orbit coupling", "program": "dft", "known_error": "In our tests on 54 crystals with direct gaps over 1.2 eV, it missed the refractive index measured below the gap by 3% on average, while Abbe numbers were about a quarter too high, and absorption near the edge was often only half the measured."}, "notes": ["The onsets share the error of HSE06's gap. In our tests on 19 crystals other than halides to which it gave over 6 eV, HSE06 missed the measured gap, mostly an edge of absorption, by 0.65 eV on average, and was usually too narrow.", "The remaining notes are on the crystal's structure and ground state.", "The gap in r²SCAN is typically 20 to 30% too narrow, by our tests."], "structure": {"cell": {"a": 11.556, "c": 5.401}, "sites": [["Na", "2a", 0, 0, 0], ["Na", "8g", 0.0891, 0.3946, 0.489], ["Y", "8g", 0.1154, 0.8177, 0.476], ["Si", "8g", 0.1037, 0.2471, 0.9887], ["O", "8g", 0.0338, 0.2076, 0.741], ["O", "8g", 0.0486, 0.1853, 0.2316], ["O", "8g", 0.1093, 0.3873, 0.0183], ["O", "8g", 0.2036, 0.7638, 0.0667], ["F", "2b", 0, 0, 0.5]], "relaxed_in": "r²SCAN", "starting_structure": "a calculated one from the Materials Project"}, "values": {"refractive_index_at_long_wavelengths": 1.69, "electronic_permittivity": 2.87, "refractive_index_at_589_nm": 1.71, "birefringence_at_long_wavelengths": 0.007, "birefringence_at_589_nm": 0.007, "abbe_number": 62, "onset_of_direct_absorption_at_1_per_μm_eV": 7.04, "onset_above_band_gap_eV": 0.35, "onset_of_direct_absorption_at_10_per_μm_eV": 7.64, "direct_absorption_at_589_nm_per_μm": 0, "efficiency_of_an_ideal_solar_cell_0.5_μm_thick_by_direct_absorption_percent": 0.0}, "ground_state": {"method": "r²SCAN", "program": "dft", "energy_above_hull_meV_per_atom": 3, "magnetic_order": "none"}, "notes_on_the_results": {"notes": ["Every transition is moved up by 1.00 eV, which makes the least direct gap 6.73 eV, as in HSE06. The band gap in HSE06 is 6.69 eV, and without phonons nothing is absorbed between the two.", "The transition across r²SCAN's least direct gap, at Γ, is forbidden or nearly so: its Kane energy 2|p|²/m is under 0.01 eV. The first transition at that point whose mean Kane energy is 1 eV or more lies 0.37 eV higher.", "Direct absorption that is under 1 per μm, but can still matter in a thick piece, begins at the least direct gap of 6.73 eV.", "Some polarisation reaches 1 per μm at 6.84 eV, and at 7.15 eV all of them do, a spread of 0.31 eV. By axis, it is first reached at 7.15 eV across c and 6.84 eV along c.", "Up to 14 eV, the mean ε₂, smoothed, has a peak of 3.9 at 10.2 eV."]}, "run_times": {"this_property": ["HSE06 single point with band energies (30 atoms, 24 k-points, bands at 2 k-points): 75 s on 16 vCPUs (AMD EPYC).", "r²SCAN single point with independent-particle optics, 2 runs (30 atoms, 45 k-points): 36 s (1 k-point for the optics, 78 empty bands) and 11 min (107 empty bands) on 4 vCPUs (AMD EPYC).", "Together these used 65 vCPU-minutes."]}}